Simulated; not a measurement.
{"subject": "A step of wet etching: the Si–Ge bond of SiH₂(GeH₃)–GeH₃, attacked in water by HF₂⁻, with no further water molecules", "context": "The cluster is a free molecule that stands for one site of SiGe, with no lattice to hold it. The etchant is met in buffered and dilute HF. Clusters and etchants are crossed systematically, so this needn't be a workable etch, and one step's rate isn't a film's etch rate.", "cluster_smiles": "[GeH3][SiH2:1][GeH3:2]", "etchant_smiles": "[F-:3].F", "numbered_atoms": "1 is the centre, 2 leaves it, and 3 or an atom like it attacks. Protons on N, O, S and halogens are free to move, so the names are of the starting forms.", "total_charge": -1, "method": {"search": "A learned potential (OrbMol-v2), with a correction for the solvent that we fitted to DFT, searched at random for the complexes, intermediates and saddles, with protons passing directly or by way of the other molecules. It kept only paths on which the named etchant breaks the named bond, though a water may bind the centre too, and which leave the cluster's other bonds whole. So an attack by another of the molecules, on another bond or on a capping group may be faster. Most of that search ran on a quicker network that we taught to copy the potential, which then refined the lowest. All structures are closed shells, so no path by way of radicals, or of the solid's own electrons and holes, was searched.", "structures_and_vibrations": "B3LYP-D4 in PySCF, in a C-PCM continuum of water with SMD's radii (but at least 2 Å for metals), then converged the lowest candidates, followed each saddle downhill to both its ends by relaxations in short steps, and gave the vibrations, by differences of its forces. Its basis is def2-SVP on H to F, and def2-TZVP on heavier atoms without the main groups' f functions, with diffuse functions on N, chalcogens and halogens. Every structure, vibration and energy here is from DFT or beyond. ", "energies": "Final energies are single points by PySCF, in the def2-TZVPD basis with density fitting, in SMD's continuum of water at 25 °C, with SMD18's radii for Br and I and at least 2 Å for each metal. Elements past Kr have def2's scalar-relativistic core potentials, and there is no other relativity, no spin–orbit coupling and no counterpoise correction. The second continuum is C-PCM, with 1.2 times the van der Waals radii (1.32 Å for H, and at least 2.4 Å for metals) and no surface tensions. The values in a vacuum are on the same structures. There most ions with two or more negative charges don't bind their last electrons, which only the basis holds in. CCSD(T) is a composite estimate of its basis limit in a vacuum, with ωB97M-V's solvation energy added: Hartree–Fock in quadruple zeta, MP2's correlation extrapolated from triple and quadruple zeta (both by PySCF), and Psi4's DLPNO-CCSD(T) less its local MP2 in triple zeta, with its normal cut-offs, but for a tight one on pairs and looser ones on triples. The bases are jun-cc-pV(n+d)Z for H, B to F and Al to Cl, cc-pwCVnZ for the d block, and aug-cc-pwCVnZ less its highest diffuse shell for the heavier p block, with core potentials from Cu on. The d block's outer cores and the heavier p block's d shells are correlated, and other cores are frozen. On 14 small reactions of ours, the local approximation was 0.014 eV (0.6% of their mean size) from canonical CCSD(T) on average, and at most 0.04 eV (3%), and bound every complex a little too weakly.", "charges_and_bond_orders": "Charges, Wiberg's bond orders (both in intrinsic atomic orbitals) and frontier levels are ωB97M-V's in SMD. Atoms are numbered by their lines in that point's own structure, and angles are in degrees.", "free_energies": "A free energy adds to each method's energy the zero-point and thermal terms of a rigid rotor and harmonic oscillator, with Grimme's free-rotor entropy for soft modes, at 1 mol/L. Each state is the lowest arrangement that was found for it, with no symmetry number or entropy of conformers, so values are for one bond. Changes of conformer and of hydrogen bonds, the moves of protons away from an intermediate's centre or within the reactants' and products' complexes, and a metal's uptake of water are all taken to be fast.", "barriers_and_rates": "The barrier is the largest rise in free energy along the path, from the separate reactants, their complex, or any intermediate that is reached before that rise's top. B3LYP-D4, with estimated thermal terms, judges which minima off the path are so reached. But where such a minimum seemed deep enough to raise the barrier, and its way in lay within about 30 kJ/mol of that top, ωB97M-V at 25 °C settles it for all methods. Every method's barrier is along the path that is lowest by ωB97M-V, which needn't be its own lowest. Rates are Eyring's, with no tunnelling or recrossing. The continuum is that of pure water at 25 °C at every temperature, which is a rough stand-in for a hot or concentrated bath, and its own entropy is counted in the energy. Bringing molecules together costs a gas's entropy here, so a barrier from the separate reactants probably grows too fast with temperature, by roughly 15 kJ/mol in 100 K, and these rates give no reliable activation energy."}, "known_errors": "These calculations missed their check against measurements, in every method. On 31 measured rates of molecules in water, ωB97M-V's barriers are 13 kJ/mol (17%) off on average, which is over a hundredfold in rate. It orders 49 of 53 clearly different pairs of molecules' rates rightly, but its differences are about as far off as the measured ones are large. Against 19 etch rates of Si, Ge and their compounds, each taken as one site's barrier, it's 27 kJ/mol (30%) off, and orders only 16 of 21 clear pairs rightly, so it doesn't predict selectivities. Its 22 activation energies are 30 kJ/mol (51%) too low on average. No molecule tested an oxidation, fluoride's attack on Si, or any bond of Si or Ge but Si–O, and nothing tested HfO₂, ZrO₂, a low-k film or any III–V compound but AlN. For bonds of Ge, ωB97M-V rightly makes SiGe slower than Si in TMAH, but with a barrier 40 kJ/mol (46%) too high. That of Ge in H₂O₂ is 57 (83%) too high, which wrongly makes it slower than Si there, though it really etches far faster. The continuum alone hydrates a small ion too weakly, so with few waters the separate reactants lie too high, by tens of kJ/mol where there are none, and the levels above them are too low. The barrier can still be much higher, with so little water to carry a proton or hydrate the group that leaves. In our own tests, three new searches in place of the one, with an earlier and less thorough way of following them up, moved 102 barriers by 4 kJ/mol (6%) on average, 13 of them by over 10, and by at most 26. Converging and vibrating the structures again in a triple-zeta basis on every atom moved 21 smaller cases' barriers by 1.2 kJ/mol (1.4%) on average, and by at most 4. The forces leave out the grid's response. Adding it, on a finer grid, moved 34 structures' free energies by 0.3 kJ/mol on average (0.4% of a typical barrier), and by at most 3.", "separate_reactants": {"about": "The zero of every level is the cluster alone at 1 mol/L, and the etchant together with its waters at 1 mol/L, each in the continuum.", "cluster": {"centre": "Si2", "centre's_charge": 0.28, "centre's_neighbours": [{"atoms": "Si2–Ge3", "group": "GeH₃, which leaves", "length_ang": 2.39, "bond_order": 1.0, "charge": 0.23}, {"atoms": "Si2–Ge1", "group": "GeH₃", "length_ang": 2.391, "bond_order": 1.0, "charge": 0.23, "angle_from_the_leaving_atom": 111}, {"atoms": "Si2–H7", "group": "H", "length_ang": 1.488, "bond_order": 0.96, "charge": -0.12, "angle_from_the_leaving_atom": 110}, {"atoms": "Si2–H8", "group": "H", "length_ang": 1.488, "bond_order": 0.96, "charge": -0.12, "angle_from_the_leaving_atom": 109}], "highest_filled_eV": -9.557, "lowest_empty_eV": 1.316}, "etchant_with_its_waters": {"molecules": "HF₂⁻", "highest_filled_eV": -11.583}}, "mechanism": "associative: the centre takes a new group, and the bond breaks afterwards", "lowest_path_found": [{"point": "the reactants' complex", "molecules": "Ge₂SiH₈ + HF₂⁻", "free_energy_at_25_C_kJ_per_mol": {"ωB97M-V": 25.2, "PBE0-D3(BJ)": 26.3, "r²SCAN-D4": 24.0, "LC-ωPBE-D3(BJ)": 26.8, "CCSD(T)": 26.8, "ωB97M-V in C-PCM": 27.0}, "energy_without_thermal_terms_by_ωB97M-V_kJ_per_mol": -5.8, "centre": "Si2", "centre's_charge": 0.28, "centre's_neighbours": [{"atoms": "Si2–Ge3", "group": "GeH₃, which leaves", "length_ang": 2.39, "bond_order": 1.0, "charge": 0.23}, {"atoms": "Si2–Ge1", "group": "GeH₃", "length_ang": 2.389, "bond_order": 1.0, "charge": 0.23, "angle_from_the_leaving_atom": 112}, {"atoms": "Si2–H9", "group": "H", "length_ang": 1.489, "bond_order": 0.96, "charge": -0.12, "angle_from_the_leaving_atom": 109}, {"atoms": "Si2–H10", "group": "H", "length_ang": 1.489, "bond_order": 0.96, "charge": -0.12, "angle_from_the_leaving_atom": 109}]}, {"point": "saddle 1", "what": "Between the two ends of its descents, Si2–F5 forms.", "unstable_mode_per_cm": "151i", "that_mode_mostly_changes": ["Si2–F5"], "free_energy_at_25_C_kJ_per_mol": {"ωB97M-V": 61.9, "PBE0-D3(BJ)": 69.9, "r²SCAN-D4": 64.6, "LC-ωPBE-D3(BJ)": 82.4, "CCSD(T)": 59.8, "ωB97M-V in C-PCM": 60.5}, "energy_without_thermal_terms_by_ωB97M-V_kJ_per_mol": 27.2, "centre": "Si2", "centre's_charge": 0.69, "centre's_neighbours": [{"atoms": "Si2–Ge3", "group": "GeH₃, which leaves", "length_ang": 2.594, "bond_order": 0.7, "charge": -0.05}, {"atoms": "Si2–Ge1", "group": "GeH₃", "length_ang": 2.391, "bond_order": 0.94, "charge": 0.17, "angle_from_the_leaving_atom": 89}, {"atoms": "Si2–F5", "group": "F", "length_ang": 1.772, "bond_order": 0.37, "charge": -0.7, "hydrogen_bonds_accepted": 0, "angle_from_the_leaving_atom": 178}, {"atoms": "Si2–H9", "group": "H", "length_ang": 1.49, "bond_order": 0.9, "charge": -0.18, "angle_from_the_leaving_atom": 88}, {"atoms": "Si2–H10", "group": "H", "length_ang": 1.49, "bond_order": 0.9, "charge": -0.18, "angle_from_the_leaving_atom": 87}], "other_changing_bonds": [{"atoms": "Ge1–H8", "length_ang": 1.563, "bond_order": 0.92}]}, {"point": "intermediate 1", "what": "an adduct", "molecules": "Ge₂SiH₈F⁻ + HF", "free_energy_at_25_C_kJ_per_mol": {"ωB97M-V": 55.9, "PBE0-D3(BJ)": 57.5, "r²SCAN-D4": 49.3, "LC-ωPBE-D3(BJ)": 66.9, "CCSD(T)": 59.2, "ωB97M-V in C-PCM": 52.4}, "energy_without_thermal_terms_by_ωB97M-V_kJ_per_mol": 17.2, "centre": "Si2", "centre's_charge": 0.63, "centre's_neighbours": [{"atoms": "Si2–Ge3", "group": "GeH₃, which leaves", "length_ang": 2.394, "bond_order": 0.95, "charge": 0.17}, {"atoms": "Si2–Ge1", "group": "GeH₃", "length_ang": 2.395, "bond_order": 0.94, "charge": 0.18, "angle_from_the_leaving_atom": 118}, {"atoms": "Si2–F4", "group": "F", "length_ang": 1.768, "bond_order": 0.37, "charge": -0.7, "hydrogen_bonds_accepted": 0, "angle_from_the_leaving_atom": 95}, {"atoms": "Si2–H9", "group": "H", "length_ang": 1.491, "bond_order": 0.91, "charge": -0.17, "angle_from_the_leaving_atom": 120}, {"atoms": "Si2–H10", "group": "H", "length_ang": 1.644, "bond_order": 0.56, "charge": -0.31, "angle_from_the_leaving_atom": 86}]}, {"point": "saddle 2", "what": "Between the two ends of its descents, Si2–Ge3 breaks.", "unstable_mode_per_cm": "247i", "that_mode_mostly_changes": ["Si2–Ge3"], "free_energy_at_25_C_kJ_per_mol": {"ωB97M-V": 62.2, "PBE0-D3(BJ)": 71.3, "r²SCAN-D4": 65.0, "LC-ωPBE-D3(BJ)": 86.7, "CCSD(T)": 62.7, "ωB97M-V in C-PCM": 59.8}, "energy_without_thermal_terms_by_ωB97M-V_kJ_per_mol": 26.0, "centre": "Si2", "centre's_charge": 0.77, "centre's_neighbours": [{"atoms": "Si2–Ge3", "group": "GeH₃, which leaves", "length_ang": 2.835, "bond_order": 0.49, "charge": -0.2}, {"atoms": "Si2–Ge1", "group": "GeH₃", "length_ang": 2.384, "bond_order": 0.96, "charge": 0.18, "angle_from_the_leaving_atom": 86}, {"atoms": "Si2–F4", "group": "F", "length_ang": 1.719, "bond_order": 0.44, "charge": -0.67, "hydrogen_bonds_accepted": 0, "angle_from_the_leaving_atom": 174}, {"atoms": "Si2–H9", "group": "H", "length_ang": 1.484, "bond_order": 0.9, "charge": -0.17, "angle_from_the_leaving_atom": 78}, {"atoms": "Si2–H10", "group": "H", "length_ang": 1.481, "bond_order": 0.91, "charge": -0.17, "angle_from_the_leaving_atom": 85}]}, {"point": "intermediate 2", "what": "an intermediate with the bond broken and a new group on the centre", "molecules": "GeSiH₅F + GeH₃⁻ + HF", "free_energy_at_25_C_kJ_per_mol": {"ωB97M-V": 51.2, "PBE0-D3(BJ)": 62.3, "r²SCAN-D4": 54.1, "LC-ωPBE-D3(BJ)": 77.1, "CCSD(T)": 54.2, "ωB97M-V in C-PCM": 49.9}, "energy_without_thermal_terms_by_ωB97M-V_kJ_per_mol": 19.8, "centre": "Si2", "centre's_charge": 0.9, "centre's_neighbours": [{"atoms": "Si2–Ge3", "group": "GeH₃, which leaves", "length_ang": 3.812, "bond_order": 0.06, "charge": -0.23}, {"atoms": "Si2–Ge1", "group": "GeH₃", "length_ang": 2.389, "bond_order": 0.97, "charge": 0.2, "angle_from_the_leaving_atom": 77}, {"atoms": "Si2–F5", "group": "F", "length_ang": 1.66, "bond_order": 0.56, "charge": -0.62, "hydrogen_bonds_accepted": 0, "angle_from_the_leaving_atom": 172}, {"atoms": "Si2–H9", "group": "H", "length_ang": 1.478, "bond_order": 0.92, "charge": -0.16, "angle_from_the_leaving_atom": 69}, {"atoms": "Si2–H10", "group": "H", "length_ang": 1.48, "bond_order": 0.92, "charge": -0.16, "angle_from_the_leaving_atom": 82}]}, {"point": "saddle 3", "what": "Between the two ends of its descents, H14 moves from F5 to Ge3.", "unstable_mode_per_cm": "1054i", "that_mode_mostly_changes": ["F5–H14", "Ge3–H14"], "free_energy_at_25_C_kJ_per_mol": {"ωB97M-V": 55.0, "PBE0-D3(BJ)": 67.0, "r²SCAN-D4": 54.3, "LC-ωPBE-D3(BJ)": 73.3, "CCSD(T)": 61.5, "ωB97M-V in C-PCM": 54.9}, "energy_without_thermal_terms_by_ωB97M-V_kJ_per_mol": 32.5, "centre": "Si2", "centre's_charge": 0.92, "centre's_neighbours": [{"atoms": "Si2–Ge3", "group": "GeH₄, which leaves", "length_ang": 3.854, "bond_order": 0.03, "charge": -0.02}, {"atoms": "Si2–Ge1", "group": "GeH₃", "length_ang": 2.392, "bond_order": 0.97, "charge": 0.19, "angle_from_the_leaving_atom": 75}, {"atoms": "Si2–F4", "group": "F", "length_ang": 1.65, "bond_order": 0.58, "charge": -0.61, "hydrogen_bonds_accepted": 0, "angle_from_the_leaving_atom": 168}, {"atoms": "Si2–H9", "group": "H", "length_ang": 1.479, "bond_order": 0.92, "charge": -0.16, "angle_from_the_leaving_atom": 65}, {"atoms": "Si2–H10", "group": "H", "length_ang": 1.48, "bond_order": 0.92, "charge": -0.16, "angle_from_the_leaving_atom": 85}], "other_changing_bonds": [{"atoms": "Ge3–H14", "length_ang": 1.77, "bond_order": 0.65}, {"atoms": "F5–H14", "length_ang": 1.24, "bond_order": 0.3}]}, {"point": "the products' complex", "molecules": "GeSiH₅F₂⁻ + GeH₄", "free_energy_at_25_C_kJ_per_mol": {"ωB97M-V": -67.4, "PBE0-D3(BJ)": -37.5, "r²SCAN-D4": -54.6, "LC-ωPBE-D3(BJ)": -48.9, "CCSD(T)": -59.1, "ωB97M-V in C-PCM": -68.4}, "energy_without_thermal_terms_by_ωB97M-V_kJ_per_mol": -105.6, "centre": "Si2", "centre's_charge": 1.03, "centre's_neighbours": [{"atoms": "Si2–Ge3", "group": "GeH₄, which leaves", "length_ang": 4.121, "bond_order": 0, "charge": 0.39}, {"atoms": "Si2–Ge1", "group": "GeH₃", "length_ang": 2.405, "bond_order": 0.92, "charge": 0.12}, {"atoms": "Si2–F4", "group": "F", "length_ang": 1.776, "bond_order": 0.41, "charge": -0.7, "hydrogen_bonds_accepted": 0}, {"atoms": "Si2–F5", "group": "F", "length_ang": 1.784, "bond_order": 0.41, "charge": -0.7, "hydrogen_bonds_accepted": 0}, {"atoms": "Si2–H9", "group": "H", "length_ang": 1.489, "bond_order": 0.89, "charge": -0.21}, {"atoms": "Si2–H10", "group": "H", "length_ang": 1.491, "bond_order": 0.89, "charge": -0.21}]}], "barrier": {"at_25_C_kJ_per_mol": {"ωB97M-V": 62.2, "PBE0-D3(BJ)": 71.3, "r²SCAN-D4": 65.0, "LC-ωPBE-D3(BJ)": 86.7, "CCSD(T)": 62.7, "ωB97M-V in C-PCM": 60.5}, "range_over_the_methods_kJ_per_mol": 26.2, "that_range_as_percent_of_ωB97M-V's_barrier": 42, "by_ωB97M-V_it_runs": "from the separate reactants to saddle 2", "its_parts_by_ωB97M-V_kJ_per_mol": {"energy_in_a_vacuum": -91.9, "the_continuum": 117.9, "zero_point_energy": 2.0, "thermal_enthalpy": 4.0, "minus_T_times_entropy": 30.2}, "the_same_rise_by_the_structures'_B3LYP-D4_kJ_per_mol": 91.1}, "rates": [{"celsius": 25, "barrier_by_ωB97M-V_kJ_per_mol": 62.2, "log10_of_the_rate_per_second_with_1_mol_per_L_of_etchant": {"ωB97M-V": 1.9, "PBE0-D3(BJ)": 0.3, "r²SCAN-D4": 1.4, "LC-ωPBE-D3(BJ)": -2.4, "CCSD(T)": 1.8, "ωB97M-V in C-PCM": 2.2}, "log10_of_the_dilute_rate_constant_from_the_separate_reactants_by_ωB97M-V_L_per_mol_s": 1.9}, {"celsius": 80, "barrier_by_ωB97M-V_kJ_per_mol": 68.1, "log10_of_the_rate_per_second_with_1_mol_per_L_of_etchant": {"ωB97M-V": 2.8, "PBE0-D3(BJ)": 1.4, "r²SCAN-D4": 2.4, "LC-ωPBE-D3(BJ)": -0.8, "CCSD(T)": 2.7, "ωB97M-V in C-PCM": 3.1}}], "net_reaction": {"about": "That bond's reaction with the neutral reagent, between separate molecules in the continuum with no explicit water, each at 1 mol/L but for water, which is pure. Against eight measured equilibria, ωB97M-V's net reactions are 28 kJ/mol (109%) too favourable for the four in which HF replaces a borate's OH, and 6 (47%) off on average for the rest. Against the NBS tables (Wagman et al., J. Phys. Chem. Ref. Data 11, Suppl. 2, 1982), ωB97M-V in SMD hydrates a lone HF 14 kJ/mol (43%) too weakly, and a water 4 kJ/mol (16%) too strongly, which by itself makes the side with HF too high.", "smiles": "F + [GeH3][SiH2][GeH3] >> F[SiH2][GeH3] + [GeH4]", "free_energy_at_25_C_kJ_per_mol": {"ωB97M-V": -91.7, "PBE0-D3(BJ)": -72.5, "r²SCAN-D4": -87.4, "LC-ωPBE-D3(BJ)": -81.4, "CCSD(T)": -86.2, "ωB97M-V in C-PCM": -91.9}, "energy_without_thermal_terms_by_ωB97M-V_kJ_per_mol": -83.6}, "starts_in_the_search": 11707, "series": ["Si–GeH₃, with H or GeH₃ on the centre, in which what changes is the number of GeH₃ groups on the centre", "Si(GeH₃)–GeH₃, with H or OH on the centre, in which what changes is the number of OH groups on the centre", "Si(GeH₃)–GeH₃, with H or F on the centre, in which what changes is the number of F groups on the centre", "MH₂ with two M′H₃ groups, one of which leaves, in which what changes is the elements M and M′", "SiH₂(GeH₃)–GeH₃ with each etchant"], "structures_ang": {"the separate cluster": ["Ge -1.961 -0.333 0.190", "Si 0.163 0.576 0.803", "Ge 1.845 -0.081 -0.761", "H -2.370 0.162 -1.212", "H -1.897 -1.874 0.157", "H -3.062 0.081 1.189", "H 0.534 0.108 2.167", "H 0.075 2.062 0.844", "H 1.973 -1.617 -0.805", "H 3.225 0.506 -0.394", "H 1.476 0.410 -2.177"], "the reactants' complex": ["Ge -1.076 -0.409 1.953", "Si -0.279 1.602 0.941", "Ge 0.770 1.174 -1.163", "F 1.217 -2.484 -2.988", "F 0.155 -2.710 -0.979", "H 0.088 -1.389 2.203", "H -2.107 -1.104 1.040", "H -1.756 -0.115 3.308", "H 0.694 2.263 1.854", "H -1.419 2.539 0.743", "H 1.972 0.225 -0.986", "H -0.227 0.520 -2.141", "H 1.281 2.484 -1.801", "H 0.686 -2.595 -1.982"], "saddle 1": ["Ge 0.370 1.131 -0.766", "Si -0.691 -0.485 0.642", "Ge 0.879 -2.314 -0.316", "F -1.496 3.838 1.303", "F -1.794 0.720 1.327", "H 1.896 1.213 -0.521", "H 0.189 0.801 -2.268", "H -0.155 2.595 -0.607", "H -0.123 -0.790 1.985", "H -1.832 -1.293 0.125", "H 2.435 -2.181 -0.105", "H 0.631 -3.750 0.286", "H 0.824 -2.637 -1.856", "H -1.134 3.150 0.772"], "intermediate 1": ["Ge -2.261 0.227 -0.229", "Si -0.012 -0.486 -0.642", "Ge 1.767 1.066 -0.243", "F -0.079 -0.180 -2.382", "F 1.343 -2.014 2.274", "H -2.282 1.346 0.843", "H -3.042 0.777 -1.452", "H -3.124 -0.923 0.353", "H 0.290 -1.929 -0.868", "H 0.015 -0.762 0.979", "H 2.239 1.891 -1.469", "H 1.355 2.093 0.843", "H 3.030 0.357 0.314", "H 0.761 -1.461 1.677"], "saddle 2": ["Ge 1.302 -1.099 -0.964", "Si 0.908 -0.125 1.177", "Ge -1.002 1.511 -0.132", "F 2.127 -0.965 2.050", "F -2.438 -1.526 0.158", "H 0.039 -1.796 -1.516", "H 1.703 -0.015 -1.989", "H 2.439 -2.158 -0.964", "H 1.429 1.238 1.445", "H -0.231 -0.588 2.003", "H -1.473 2.684 0.819", "H -2.413 1.180 -0.794", "H -0.398 2.359 -1.318", "H -1.992 -0.699 0.025"], "intermediate 2": ["Ge 0.079 1.928 -0.672", "Si 0.859 1.128 1.440", "Ge -0.292 -2.071 -0.283", "F -2.745 -2.607 -2.081", "F 1.571 2.437 2.172", "H -1.454 1.811 -0.765", "H 0.462 3.414 -0.858", "H 0.701 1.120 -1.826", "H 1.953 0.136 1.376", "H -0.200 0.740 2.398", "H -0.247 -0.665 0.483", "H 0.076 -2.957 0.982", "H 1.174 -1.978 -0.882", "H -1.937 -2.436 -1.483"], "saddle 3": ["Ge 0.886 -0.762 -1.663", "Si -1.273 0.238 -1.412", "Ge 0.103 -0.063 2.175", "F -1.757 0.696 -2.922", "F 1.338 2.674 1.981", "H 1.328 -0.672 -3.139", "H 0.849 -2.246 -1.253", "H 1.928 -0.035 -0.793", "H -1.279 1.492 -0.626", "H -2.328 -0.692 -0.953", "H 1.053 -1.304 2.325", "H -0.952 -0.352 3.301", "H -0.725 -0.521 0.910", "H 0.830 1.547 2.069"], "the products' complex": ["Ge 1.746 0.758 -0.414", "Si -0.254 1.670 0.562", "Ge -1.198 -2.271 -0.184", "F 0.262 1.175 2.188", "F -0.772 2.173 -1.070", "H 1.474 -0.079 -1.691", "H 2.586 -0.151 0.522", "H 2.718 1.880 -0.877", "H -1.489 0.850 0.699", "H -0.276 3.095 1.002", "H 0.070 -1.904 0.603", "H -1.317 -1.369 -1.423", "H -1.114 -3.744 -0.630", "H -2.435 -2.084 0.712"]}, "run_times": ["search by a learned potential (OrbMol-v2) plus a model of solvation, 2 runs (11 to 14 atoms): 15 to 1,286 s each on 16 vCPUs (Intel Xeon).", "convergence of saddles, with the descents to their ends, by B3LYP-D4 in C-PCM water, in PySCF, 3 runs (14 atoms): 381 to 490 s each on 4 vCPUs (AMD EPYC).", "relaxation of the lowest candidates by B3LYP-D4 in C-PCM water, in PySCF, 11 runs (2 to 14 atoms): 12 to 350 s each on 4 vCPUs (AMD EPYC).", "vibrations by B3LYP-D4 in C-PCM water, in PySCF, 7 runs (14 atoms): 118 to 206 s each on 16 vCPUs (AMD EPYC, Intel Xeon).", "vibrations by B3LYP-D4 in C-PCM water, in PySCF, 5 runs (2 to 11 atoms): 6 to 201 s each on 4 vCPUs (AMD EPYC).", "search by a learned potential (OrbMol-v2) plus a model of solvation, 4 runs (2 to 8 atoms): 11 to 27 s each on 4 vCPUs (AMD EPYC).", "def2-TZVPD single points in PySCF, in four functionals in SMD water, and in ωB97M-V also in C-PCM and a vacuum, 12 runs (2 to 14 atoms): 11 to 226 s each on 4 vCPUs (AMD EPYC, Intel Xeon)."]}